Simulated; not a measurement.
{"formula": "La3Pt2Au3", "space_group": "Cmcm", "property": "Mössbauer parameters", "of": {"nucleus": "197Au"}, "method": {"name": "r²SCAN", "program": "dft", "known_error": "Those of linear gold(I) were 11 to 38% too small, and those of square-planar gold(III) up to 1.9 mm/s off, most of all where the measured one is near zero."}, "notes": ["Spin–orbit coupling is left out, which can move the gradients at and beside Pt and Au. In our tests it moved some heavy elements' by next to nothing, and Bi's in Bi₂Se₃ by over half.", "The line was fitted to shifts from −1.47 to +2.45 mm/s, so one outside that range may be further off."], "values": {"sites": {"Au1": {"isomer_shift_mm_per_s": null, "quadrupole_splitting_mm_per_s": -2.56, "Vzz_1e21_V_per_m2": -23.6, "asymmetry": 0.36, "Vzz_axis": "along c"}, "Au2": {"isomer_shift_mm_per_s": null, "quadrupole_splitting_mm_per_s": 1.55, "Vzz_1e21_V_per_m2": 13.5, "asymmetry": 0.72, "Vzz_axis": "at 80° to its shortest bond (to Pt)"}}}, "structure": {"cell": {"a": 4.164, "b": 10.723, "c": 17.329}, "sites": [["La", "4c", 0, 0.1618, 0.25], ["La", "8f", 0, 0.4227, 0.102], ["Pt", "8f", 0, 0.2825, 0.623], ["Au", "4c", 0, 0.8841, 0.25], ["Au", "8f", 0, 0.1263, 0.0326]], "relaxed_in": "r²SCAN", "starting_structure": "a calculated one from the Alexandria database"}, "ground_state": {"method": "r²SCAN", "program": "dft", "energy_above_hull_meV_per_atom": 15, "magnetic_order": "none"}, "notes_on_the_results": {"notes": ["The parameters are for atoms at rest. Velocities are for the γ ray of 77.3 keV. The splitting has the sign of eQVzz, for the ground level's tabulated quadrupole moment Q of +547 mb (Stone, IAEA, INDC(NDS)-0833, 2021). A site's number counts its element's sites in the structure's order.", "At Au1 the isomer shift comes out as +6.56 mm/s.", "At Au2 the isomer shift comes out as +5.02 mm/s.", "By Löwdin's projections in the DFT code, Au1's d orbitals hold 9.58 electrons, and dxy + dx²−y² − (dxz + dyz)/2 − dz² is 0.00, with z along the axis of Vzz; Au2's d orbitals hold 9.64 electrons, and dxy + dx²−y² − (dxz + dyz)/2 − dz² is −0.01, with z along the axis of Vzz. These counts move charge from anions to cations, so they compare only between sites with like neighbours, and to about 0.03 electron. A positive imbalance makes Vzz more positive, but uneven p orbitals, which aren't counted, often outweigh it.", "The isomer shift is against a source in Pt, from the density at the nucleus by a straight line that is fitted to the measured shifts of 12 sites. It misses those by nearly a fifth of their range, so the shift isn't given as a value."]}, "run_times": {"this_property": ["r²SCAN single point with electric field gradients (16 atoms, 576 k-points): 2.6 min on 4 vCPUs (Intel Xeon).", "r²SCAN single point with electric field gradients on a coarser k-mesh as a check (16 atoms, 288 k-points): 46 s on 4 vCPUs (Intel Xeon).", "r²SCAN single point (16 atoms, 288 k-points): 36 s on 16 vCPUs (Intel Xeon).", "Together these used 23 vCPU-minutes."]}}